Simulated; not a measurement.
{"formula": "Na2Te", "space_group": "Fm-3m", "property": "relaxed structure and ground state", "method": {"name": "MS2", "program": "VASP 6.6.1", "in_general": "The crystal is relaxed with density functional theory in VASP, a plane-wave PAW code, using MS2, a meta-GGA functional, with spin. DFT starts from a learned potential's guess (PET-MAD or PET-OMat) where that lies near the starting structure, and from the starting structure too where the guess goes far. A few collinear magnetic orders are tried wherever a moment survives, and the relaxation keeps the starting symmetry unless such an order lowers it. All this is at 0 K, for perfectly ordered crystals, without zero-point energy, spin–orbit coupling, a Hubbard U or long-range dispersion forces. VASP gives the energies, forces and stresses, and our own optimiser moves the atoms and the cell, with the stress corrected for the finite cutoff. In our tests, runs on one structure settled in states up to 0.17 eV per atom apart, and volumes were up to 8% too small.", "caveats": ["Spin–orbit coupling, which is left out, may narrow this gap. In our tests on 257 tellurides, pooled over methods from PBE and r²SCAN to hybrids and G₀W₀, it took 0.2 eV off the gap in the median, and up to 0.6."]}, "structure": {"cell": {"a": 7.25}, "sites": [["Na", "8c", 0.25, 0.25, 0.25], ["Te", "4a", 0, 0, 0]], "relaxed_in": "MS2", "starting_structure": "a measured one from the Crystallography Open Database", "before_relaxation": {"space_group": "Fm-3m", "cell": {"a": 7.331}, "sites": [["Na", "8c", 0.25, 0.25, 0.25], ["Te", "4a", 0, 0, 0]]}}, "values": {"volume_Å3_per_atom": 31.75, "density_g_per_cm3": 3.03, "formation_energy_eV_per_atom": -0.988, "band_gap_eV": 2.69, "least_direct_gap_eV": 2.69, "magnetic_order": "none"}, "measured": ["Measured at an unlisted temperature: a = 7.331 Å (Klemm et al., Zeitschrift für anorganische und allgemeine Chemie 241, 281, 1939; COD 1538741). Cells that old were often given in kX units, and so may be 0.2% too short. The relaxed volume is 3.3% smaller."], "notes_on_the_results": {"notes": ["Relaxed Na₂Te: space group Fm-3m, 3 atoms in the primitive cell, 31.75 Å³ per atom, 3.03 g/cm³", "Neighbours: Na has 4 Te at 3.14 Å [NaTe₄ tetrahedron]. Te has 8 Na at 3.14 Å [TeNa₈ cube]. The shortest Na–Na distance is 3.62 Å.", "Formation energy: −0.988 eV per atom, from bcc Na (space group Im-3m) and trigonal Te (space group P3_121).", "Magnetism: no moments survive from a start with parallel spins.", "Band gap (MS2): 2.69 eV, direct, at Γ. Spin–orbit coupling, which is left out, may narrow this gap. In our tests on 257 tellurides, pooled over methods from PBE and r²SCAN to hybrids and G₀W₀, it took 0.2 eV off the gap in the median, and up to 0.6."]}, "run_times": {"this_calculation": ["The learned potential PET-MAD, first guess at the structure, which DFT may not use (3 atoms): 10 s on 4 vCPUs (AMD EPYC).", "VASP, MS2 single point, 2 runs (3 atoms): 40 s (6×6×6 k-mesh) and 48 s (4×4×4 k-mesh, spin-polarised, light settings) on 4 vCPUs (AMD EPYC).", "The learned potential PET-OMat, finite-difference Hessian to precondition DFT's relaxation (3 atoms): 12 s on 4 vCPUs (AMD EPYC).", "VASP, MS2 relaxation (3 atoms, 4×4×4 k-mesh, 3 steps): 2.1 min on 4 vCPUs (AMD EPYC).", "VASP, MS2 single point with band energies (3 atoms, 5×5×5 k-mesh, bands at 31 k-points): 1.9 min on 4 vCPUs (AMD EPYC).", "Together these used 23 vCPU-minutes."]}}